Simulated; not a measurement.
{"formula": "C12H12CuN2O6S", "space_group": "C2/c", "property": "magnetic ground state among collinear orders", "method": {"name": "r²SCAN+rVV10", "program": "dft", "known_error": "On insulators without a U in our tests, it told rightly whether a magnet has a net moment or is an antiferromagnet in 124 of 135, missed measured ordered moments by 0.4 μB on average, and gave an order to 9 of 22 that really have none. Its competing phases and elements may have used any of our builds. Put on one zero, their energies agreed within 0.13 meV per atom in nine of ten, but about one magnetic run in fifty ended in another state."}, "notes": ["The moments are spins alone, and a site's is that within a sphere whose radius is about 0.4 of its atom's shortest bond.", "A label such as O3 counts that element's sites, in the structure's order.", "r²SCAN binds monovalent Cu in oxides too weakly against divalent Cu and the metal, by about 0.1 eV for each Cu atom in our test against measurement. So it makes Cu₂O unstable against CuO and Cu, though the real one is stable.", "This is the lowest state found from ten collinear starts.", "Without a U, the gap in r²SCAN+rVV10 of a compound with moments on an open d shell can be several times too narrow."], "caution": "Some of these results are doubtful; see the notes after them.", "structure": {"cell": {"a": 14.703, "b": 13.683, "c": 7.009, "beta": 112.01}, "sites": [["N", "8f", 0.0917, 0.1865, 0.2632], ["H", "8f", 0.0832, 0.1492, 0.7544], ["H", "8f", 0.093, 0.4085, 0.1238], ["H", "8f", 0.0908, 0.4578, 0.325], ["H", "8f", 0.1882, 0.3866, 0.7194], ["H", "8f", 0.2139, 0.2624, 0.2758], ["H", "8f", 0.2362, 0.051, 0.7727], ["Cu", "4e", 0, 0.2956, 0.25], ["C", "8f", 0.047, 0.08, 0.7538], ["C", "8f", 0.0494, 0.0982, 0.2562], ["C", "8f", 0.0981, 0.0093, 0.2597], ["C", "8f", 0.183, 0.1901, 0.2706], ["C", "8f", 0.1952, 0.0153, 0.2692], ["C", "8f", 0.2374, 0.1056, 0.2737], ["O", "8f", 0.0408, 0.3044, 0.6269], ["O", "8f", 0.0788, 0.4289, 0.8926], ["O", "8f", 0.1007, 0.3937, 0.2693], ["S", "4e", 0, 0.6361, 0.25]], "relaxed_in": "r²SCAN+rVV10", "starting_structure": "a measured one from the Crystallography Open Database"}, "values": {"magnetic_order": "ferromagnetic", "kind_of_order_is_decided_in_this_method": false, "net_moment_μB_per_formula_unit": 1.0, "magnetisation_T": 0.036, "site_moments_μB": {"N": 0.05, "Cu": 0.69, "O3": 0.03}}, "ground_state": {"method": "r²SCAN+rVV10", "program": "dft", "energy_above_hull_meV_per_atom": 188}, "notes_on_the_results": {"notes": ["The lowest orders that were compared lie within 1 meV per magnetic atom of each other, so in this method the crystal would order only below about 10 K, if at all, unless other pairs of spins couple more strongly.", "The magnetic order is undecided, since the lowest states are too close to rank with confidence. One of them has opposed spins and no net moment, and the values are for another."]}}